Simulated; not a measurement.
{"formula": "La3Si2O8Cl", "space_group": "C2/c", "property": "refractive index and optical absorption", "method": {"name": "r²SCAN by independent particles, moved to HSE06's gap, without excitons, local fields, phonons or spin–orbit coupling", "program": "dft", "known_error": "In our tests on 54 crystals with direct gaps over 1.2 eV, it missed the refractive index measured below the gap by 3% on average, while Abbe numbers were about a quarter too high, and absorption near the edge was often only half the measured."}, "notes": ["r²SCAN misplaces the f levels of La, so the transitions from or to them are unreliable.", "The onsets share the error of HSE06's gap. In our tests on 19 crystals other than halides to which it gave over 6 eV, HSE06 missed the measured gap, mostly an edge of absorption, by 0.65 eV on average, and was usually too narrow.", "Coordinates of k are in the reciprocal axes of the conventional cell.", "The remaining notes are on the crystal's structure and ground state.", "The gap in r²SCAN is typically 20 to 30% too narrow, by our tests."], "caution": "Some of these results are doubtful; see the notes after them.", "structure": {"cell": {"a": 14.547, "b": 6.53, "c": 8.855, "beta": 98.39}, "sites": [["La", "4e", 0, 0.0676, 0.25], ["La", "8f", 0.1849, 0.3963, 0.67], ["Si", "8f", 0.1583, 0.0557, 0.0265], ["O", "8f", 0.0789, 0.1209, 0.5323], ["O", "8f", 0.145, 0.2354, 0.1467], ["O", "8f", 0.1545, 0.1175, 0.8486], ["O", "8f", 0.2412, 0.4435, 0.4187], ["Cl", "4e", 0, 0.5257, 0.25]], "relaxed_in": "r²SCAN", "starting_structure": "a measured one from the Crystallography Open Database"}, "values": {"refractive_index_at_long_wavelengths": 1.81, "electronic_permittivity": 3.28, "refractive_index_at_589_nm": 1.83, "refractive_index_at_589_nm_by_polarisation": {"at 46° from c": 1.82, "along b": 1.83, "at 38° from a": 1.85}, "birefringence_at_long_wavelengths": 0.026, "birefringence_at_589_nm": 0.027, "abbe_number": 58, "onset_of_direct_absorption_at_1_per_μm_eV": 6.98, "onset_above_band_gap_eV": 0.06, "onset_of_direct_absorption_at_10_per_μm_eV": 7.16, "direct_absorption_at_589_nm_per_μm": 0, "efficiency_of_an_ideal_solar_cell_0.5_μm_thick_by_direct_absorption_percent": 0.0}, "ground_state": {"method": "r²SCAN", "program": "dft", "energy_above_hull_meV_per_atom": 0, "magnetic_order": "none"}, "notes_on_the_results": {"notes": ["Every transition is moved up by 1.61 eV, which makes the least direct gap 6.92 eV, as in HSE06. That is also its band gap.", "The transition across r²SCAN's least direct gap, at a point near k = (1, 0.38, 0), is weak: its Kane energy 2|p|²/m is 0.03 eV, as a mean over polarisations. That is summed over the 3 transitions within about 0.03 eV of the lowest. The first transition at that point whose mean Kane energy is 1 eV or more lies 2.03 eV higher.", "The polarisations' onsets lie close together: their spread, from where one reaches 1 per μm to where all do, is 0.03 eV.", "Up to 14 eV, the mean ε₂, smoothed, has a peak of 5.9 at 10.5 eV.", "Spin–orbit coupling, which is left out, narrows the band gap by 0.09 eV, and may move the onsets by as much."]}, "run_times": {"this_property": ["HSE06 single point with band energies (28 atoms, 15 k-points, bands at 8 k-points): 38 s on 16 vCPUs (AMD EPYC).", "r²SCAN single point with independent-particle optics, 2 runs (28 atoms, 50 k-points): 20 s (1 k-point for the optics, 127 empty bands) and 5.4 min (160 empty bands) on 16 vCPUs (AMD EPYC).", "Together these used 1.7 vCPU-hours."]}}